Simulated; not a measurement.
{"formula": "Ta4FeCu", "space_group": "P4/mcc", "property": "electric field gradients and quadrupole couplings", "method": {"name": "r²SCAN", "program": "dft", "known_error": "In our tests on 74 crystals, none a known magnet or with a U, 83 quadrupole couplings lay typically 10% from the measured ones, but small ones can be far off, and in four salts with nearly degenerate d orbitals Fe's Mössbauer splittings were mostly 1.6 to 3 times too large."}, "notes": ["The gradients are for atoms at rest. Vzz is the tensor's principal value of largest size. A coupling is the size of eQVzz/h, for the isotope's tabulated quadrupole moment Q (Stone, IAEA, INDC(NDS)-0833, 2021).", "Spin–orbit coupling is left out, which can move the gradients at and beside Ta. In our tests it moved some heavy elements' by next to nothing, and Bi's in Bi₂Se₃ by over half.", "The gradients are those of the magnetic state, whose order, uneven filling of the orbitals or slight distortion can give a site a gradient or an asymmetry that the structure's symmetry forbids. Where it makes a site's atoms differ, the largest is given. An NQR line leaves out the hyperfine field of that order, which would split it.", "The remaining notes are on the crystal's structure and ground state.", "r²SCAN puts the magnetic metals Cr, Fe and Co too low in energy beside many of their compounds, so one that has been made can seem unstable, most of all where that element is among its competing phases.", "r²SCAN can give a metal moments that are too large, or that the real one lacks, and can choose the wrong order."], "caution": "Some of these results are doubtful; see the notes after them.", "values": {"sites": {"Ta": {"Vzz_1e21_V_per_m2": 9.34, "asymmetry": 0.77, "isotope": "181Ta", "quadrupole_coupling_size_MHz": 716, "highest_NQR_line_MHz": 144}, "Fe": {"Vzz_1e21_V_per_m2": 0.81, "asymmetry": 0.0}, "Cu": {"Vzz_1e21_V_per_m2": 3.86, "asymmetry": 0.0, "Vzz_axis": "along c (towards a neighbouring Cu)", "isotope": "63Cu", "quadrupole_coupling_size_MHz": 20.5, "highest_NQR_line_MHz": 10.3}}}, "structure": {"cell": {"a": 6.246, "c": 4.869}, "sites": [["Ta", "8m", 0.1534, 0.3362, 0], ["Fe", "2a", 0, 0, 0.25], ["Cu", "2c", 0.5, 0.5, 0.25]], "relaxed_in": "r²SCAN", "starting_structure": "a calculated one from the Alexandria database"}, "ground_state": {"method": "r²SCAN", "program": "dft", "energy_above_hull_meV_per_atom": 39, "magnetic_order": "antiferromagnetic"}, "notes_on_the_results": {"notes": ["By Löwdin's projections, Cu's d orbitals hold 9.57 electrons, and dxy + dx²−y² − (dxz + dyz)/2 − dz² is −0.01, with z along the axis of Vzz. These counts move charge from anions to cations, so they compare only between sites with like neighbours, and to about 0.03 electron. A positive imbalance makes Vzz more positive, but uneven p orbitals, which aren't counted, often outweigh it.", "At Ta and Fe, a coarser mesh of k-points may change the gradient by up to a quarter, or by 0.04 × 10²¹ V/m² where it is small."]}, "run_times": {"this_property": ["r²SCAN single point with electric field gradients, 2 runs (24 atoms, spin-polarised): 41 s (250 k-points) and 76 s (450 k-points) on 16 vCPUs (AMD EPYC).", "r²SCAN single point (24 atoms, 224 k-points, spin-polarised): 55 s on 16 vCPUs (AMD EPYC).", "Together these used 46 vCPU-minutes."]}}